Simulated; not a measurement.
{"formula": "Ca2Sc2Sb2O", "space_group": "I4/mmm", "property": "Bader charges", "method": {"name": "r²SCAN, with Bader's analysis of the density", "program": "our DFT code", "known_error": "In our tests on over 100 crystals, our DFT code's and VASP's mean charges of an element differed by 0.01 e in the median, and by about 0.3 e at most, in perchlorates, where our DFT code's match a calculation with all the electrons."}, "notes": ["A Bader charge is not an oxidation state: in a salt it's usually smaller, and in an alloy it also counts how the atoms share the space.", "Our own script averages the atoms' charges, and gives any maximum of the density on a bond between two like atoms of a non-metal or metalloid to those atoms.", "Electrons between the atoms, as in an electride, count as an atom's unless the density has a maximum there.", "The values leave out spin–orbit coupling."], "caution": "The crystal's structure or ground state is in some doubt; see the notes after the results.", "structure": {"cell": {"a": 4.397, "c": 16.46}, "sites": [["Ca", "4e", 0, 0, 0.169], ["Sc", "4c", 0, 0.5, 0], ["Sb", "4e", 0, 0, 0.3689], ["O", "2a", 0, 0, 0]], "relaxed_in": "r²SCAN", "starting_structure": "a calculated one from the Alexandria database"}, "values": {"mean_charges_e": {"Ca": 1.39, "Sc": 1.46, "Sb": -2.08, "O": -1.53}, "mean_basin_volumes_Å3": {"Ca": 14.9, "Sc": 12.1, "Sb": 45.5, "O": 14.1}}, "ground_state": {"method": "r²SCAN", "program": "our DFT code", "energy_above_hull_meV_per_atom": 25, "magnetic_order": "antiferromagnetic"}, "notes_on_the_results": {"notes": ["The remaining notes are on the crystal's structure and ground state.", "Only some starts reach its moments, and DFT often gives such a metal moments that the real one lacks, so this one's may not be real.", "In its magnetic order, a distortion strains the crystal by up to 0.3%, which is averaged out in the structure that is given."]}, "run_times": {"this_property": ["Our DFT code, r²SCAN single point with Bader charges (14 atoms, 288 k-points, spin-polarised): 46 s on 16 vCPUs (AMD EPYC)."]}}